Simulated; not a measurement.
{"formula": "AgCo2F6", "space_group": "P-1", "property": "lattice thermal conductivity", "of": {"temperature_K": 600}, "method": {"name": "the phonons' Boltzmann equation with three-phonon, four-phonon and isotope scattering but none by spins, and wave-like tunnelling between branches, on forces from r²SCAN+U", "program": "The DFT code, phono3py 4.13 and FourPhonon 1.3, with our own scripts for the force constants", "known_error": "In our tests near 300 K, some in PBEsol, crystals that were too anharmonic for this method or had imaginary modes came out at 0.3 to 4 times the measured value."}, "notes": ["The crystal is taken as perfectly ordered, and any mixing of its elements on one kind of site, as in a solid solution, would usually lower the conductivity, and greatly if their masses differ widely.", "The forces are those of the antiferromagnetic state that was calculated, at 0 K. Heat that the spins carry is left out, and so is their scattering of phonons. That scattering would lower the lattice's part, above all where the spins are disordered. In our test at 300 K, MnF₂, MnO and MnTe, and NiO and Fe₂O₃ with a U, came out at 0.7 to 1.4 times their measured conductivities, but Cr₂O₃ at 3.4 times.", "Wavevectors q are in the reciprocal axes of the conventional cell.", "The remaining notes are on the crystal's structure and ground state.", "r²SCAN+U can choose the wrong magnetic order, or give one to a crystal that really has none."], "caution": "Some of these results are doubtful; see the notes after them.", "structure": {"cell": {"a": 4.713, "b": 5.225, "c": 5.282, "alpha": 117.65, "beta": 92.86, "gamma": 90.95}, "sites": [["Ag", "1a", 0, 0, 0], ["Co", "2i", 0.4985, 0.6647, 0.3298], ["F", "2i", 0.2708, 0.9916, 0.3416], ["F", "2i", 0.275, 0.3387, 0.9862], ["F", "2i", 0.2795, 0.6357, 0.6308]], "relaxed_in": "r²SCAN+U (U = 2.3 eV on Co)", "starting_structure": "a calculated one from the Alexandria database"}, "values": {"conductivity_W_per_m_K": null}, "ground_state": {"method": "r²SCAN+U", "program": "dft", "energy_above_hull_meV_per_atom": 38, "magnetic_order": "antiferromagnetic"}, "notes_on_the_results": {"notes": ["The conductivity isn't settled, since in displacements as large as thermal motion's at 600 K the cubic forces are 34.7% of the harmonic ones, and we trust force constants of the lattice at rest only up to 30%. The fitted force constants give no imaginary phonon.", "Its phonons' widths are on average 8.1% of their frequencies, where we trust this perturbation theory only up to 8%. The solution itself came to 1.79 W/(m K), as a mean over directions. That and the figures below may be far off, and count as no values. In our tests, crystals that were too anharmonic mostly came out at 0.4 to 0.9 times their measured conductivities, but CuI at 4 times. The force constants were fitted to the forces in 78 randomly displaced supercells, without the long-range forces of Born charges, for which the crystal's gap in r²SCAN+U is too narrow.", "By direction, the solution came to 1.36 W/(m K) along a, 1.99 along b and 2.13 along c, and its principal values are 1.26, 1.91 and 2.21. The lowest lies 22° from a.", "The heat capacity is 3.13 MJ/(m³ K). In displacements as large as classical thermal motion's, the cubic forces are 35% of the harmonic ones. The strongest bonds set that figure, which says little of a loosely held atom. Over all the modes, most of which carry little heat, the phonons' widths are on average 8.1% of their frequencies. Four-phonon collisions make 18% of the scattering of those that carry the heat.", "Half of the heat is carried by phonons below 61 cm⁻¹, and nine tenths below 215, in a spectrum that reaches 442. Half is carried by free paths of over 4.3 nm, in modes that hold 2.0% of the heat capacity. Half is carried by phonons that are faster than 2.1 km/s, and half by those that live longer than 1.8 ps. These medians follow whichever modes still carry the heat, so more scattering can raise them.", "By frequency, in steps of 50 cm⁻¹ from zero, the shares of the heat are 39, 34, 11, 5, 4 and 3%, with 5% above 300. By branch, counted from the lowest at each wavevector, the first 6 carry 23, 24, 23, 3, 3 and 3%, and the other 21 together 20%.", "These are the 8 modes with the largest shares of the heat on this mesh of 1,331 wavevectors, each with its number of equivalent wavevectors, its frequency, speed and lifetime, and their joint share: branch 3 at q = (0, 1/11, −1/11), ×2, 37 cm⁻¹, 5.3 km/s, 8.6 ps, 1.9%; branch 3 at q = (0, 0, 1/11), ×2, 33 cm⁻¹, 5.1 km/s, 8.2 ps, 1.6%; branch 3 at q = (0, 1/11, 0), ×2, 33 cm⁻¹, 4.9 km/s, 8.4 ps, 1.6%; branch 3 at q = (1/11, 0, 0), ×2, 25 cm⁻¹, 4.1 km/s, 11 ps, 1.5%; branch 1 at q = (0, 0, 1/11), ×2, 15 cm⁻¹, 2.3 km/s, 30 ps, 1.2%; branch 2 at q = (0, 1/11, 0), ×2, 15 cm⁻¹, 2.3 km/s, 29 ps, 1.2%; branch 2 at q = (1/11, 0, 0), ×2, 16 cm⁻¹, 2.5 km/s, 12 ps, 0.7%; branch 3 at q = (1/11, −1/11, 0), ×2, 39 cm⁻¹, 4.3 km/s, 5.1 ps, 0.7%. The modes nearest Γ also stand for the longer waves that the mesh misses, so their shares, and those of the lowest frequencies, depend on the mesh. The four-phonon rates are sampled at random, so the lifetime and share of a mode that is scattered mostly that way can be far off.", "It would be 16% higher without four-phonon scattering, the same with one isotope of each element, and 1% lower by relaxation times, which treat every collision as resisting the flow. Tunnelling between modes gives 30% of it, or 0.55 W/(m K), which is left out of the shares of the heat above. Our own correction for the longest sound waves, which phono3py's mesh samples poorly, gives 6% of the conductivity. In grains of 100 nm, whose walls scatter every phonon, it is 1.67 W/(m K), or 93% as much. That includes 0.55 W/(m K) of tunnelling, which was calculated again with the walls' scattering added to the modes' widths. Of the heat in those grains, tunnelling aside, half is carried below 65 cm⁻¹ and nine tenths below 228, and the lowest three branches carry 68%. With tunnelling, the conductivity within such a grain is 1.28 W/(m K) along a, 1.86 along b and 1.98 along c. Tunnelling isn't calculated again for the mean values without four-phonon scattering and with one isotope of each element, but is held at 0.55 W/(m K).", "By the fitted force constants, the lowest optical mode at Γ is 110 cm⁻¹, moving the atoms mostly along a, with 83% of its kinetic energy on Co and 17% on F; and the lowest mode of the waves that double the cell, at q = (1/2, 1/2, 0), is 51 cm⁻¹, with 51% of its kinetic energy on Ag, 32% on Co and 17% on F. A mode can be low because its atoms are heavy, so these shares needn't show which atom is held most loosely.", "At 600 K its phonons are strongly damped. Heat then also shifts their frequencies, which is left out, and can change the value by a third or more.", "A separate calculation of its harmonic spectrum, by frozen waves, found no imaginary mode at its own wavevectors.", "The remaining notes are on the crystal's structure and ground state.", "The crystal's relaxation began in space group P-31m with 9 atoms in the primitive cell, and didn't keep that symmetry.", "The crystal has moments on Ag, which has no U, and in our tests on such compounds so narrow a gap in r²SCAN+U was typically a seventh of HSE06's."]}, "run_times": {"this_property": ["Drawing of randomly displaced supercells: 2 s on 4 vCPUs (AMD EPYC).", "r²SCAN+U single point, 82 runs (spin-polarised): from 80 s (54 atoms, 36 k-points) to 24 min (90 atoms, 4×4×4 k-mesh) on 16 vCPUs, summing to 7.2 h.", "phono3py and FourPhonon, phonon Boltzmann transport with three-phonon scattering and randomly sampled four-phonon processes, after a fit of force constants to given forces (9 atoms, 1,331 three-phonon q-points): 11 min on 16 vCPUs (Intel Xeon).", "Together these used 118 vCPU-hours."]}}